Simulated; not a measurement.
{"material": "amorphous Al₀.₈Ta₀.₂O₁.₇ on 4H-SiC", "family": "amorphous insulators on GaN and silicon carbide", "design": {"channel": "4H-SiC", "host": "Al", "guest": "Ta", "share": 0.2, "nitrogen": 0}, "what": "one cell of amorphous Al₀.₈Ta₀.₂O₁.₇", "formula": "Al35Ta9O75", "method": "Quenched from the melt with the learned potential PET-MAD, which also gave the vibrations, and relaxed with its cell in r²SCAN (our DFT code). The gap with vibrations is from one snapshot, so its difference from the gap at rest is noisy. A gap is at Γ. It passes over one filled level for every 20 anions, and up to as many empty ones that are spread over fewer than ten atoms. The number of empty levels that are passed over is 2 in r²SCAN, 1 in HSE06, and in dielectric-dependent PBE0 1 at rest and 0 in the snapshot. So those four gaps may not all end on the same level. With no empty level passed over in each, and the same filled ones, the gaps would be 4.16, 5.32, 7.03 and 6.81 eV. Our DFT code is version 0.2.0, and VASP is version 6.6.1, in our patched build r10. PET-MAD gives forces in two ways, as the gradient of its energy and by a quicker direct prediction, which needn't agree with it. This cell was quenched with the gradient, and the glasses in the method's own check against measurements with the direct forces. The optical permittivity is from r²SCAN in VASP.", "check_against_measurements": {"summary": "Barriers for holes were compared with 18 photoemission values from three groups, mostly of simple oxides on GaN. A change of insulator within one group's values was 0.63 eV off, against 1.03 eV for predicting no change, but among the metal oxides alone it was hardly better than predicting no change. Barriers for electrons failed the same check (1.6 eV off, no better than no change), and oxynitrides, the interface's own dipole and the other properties are unchecked.", "properties": {"barrier for holes": {"bar": "missed, with an error in a change of 0.63 eV, where 0.5 was allowed and predicting no change gives 1.03", "least_change_taken_as_resolved": "0.65 eV"}}, "failed": {"barrier for electrons": "an error in a change of 1.63 eV, against a bar of 0.50 and 1.60 for predicting no change"}}, "known_limit": "Against 12 measured cases on GaN and SiC, ten of this method's conduction edges were within about 0.8 eV, as often high as low. MgO's was about 3 eV too low, and that of an oxide of Al and Ti 1.5 eV too high. So a change in the barrier for electrons between insulators was no better than predicting none.", "caveats": ["By our own rule, a cell is partly crystallised if its cations' strongest Bragg peak is over half a perfect crystal's. Glassy ones have 0.15 to 0.4 of it, and some lie between.", "The hybrid's gaps of these glasses can miss those of real films by about 2 eV either way. Silica's is 9.9 eV against a measured 8.9 (Afanas'ev and Stesmans, 2000), and MgO's barriers on GaN are 2.3 eV for holes and 0.1 for electrons, against a measured 1.2 and 2.8 (Supardan and colleagues, 2019)."], "quench_ps": 13.8, "partly_crystallised": false, "density_g_cm3": 4.12, "optical_permittivity_zz": 2.913, "gap_ev": {"r2scan": 4.556, "hse06": 5.404, "dielectric_dependent_pbe0": 7.093, "dielectric_dependent_pbe0_with_vibrations": 6.814}, "cations": {"Al": {"anions_around": 4.4, "median_bond_angstrom": 1.805}, "Ta": {"anions_around": 5.556, "median_bond_angstrom": 1.938}}, "largest_force_left_ev_angstrom": 0.028, "structure_from_learned_potential": {"lattice_angstrom": [[11.542, 0.0, 0.0], [0.0, 11.542, 0.0], [0.0, 0.0, 11.542]], "sites_fractional": [["O", 0.9886, 0.9423, 0.0084], ["Al", 0.0158, 0.5003, 0.1882], ["O", 0.222, 0.355, 0.7461], ["O", 0.1551, 0.7564, 0.0565], ["Al", 0.9525, 0.2836, 0.1986], ["O", 0.0072, 0.2284, 0.3446], ["Al", 0.6934, 0.2144, 0.0571], ["O", 0.8173, 0.205, 0.1895], ["O", 0.143, 0.8909, 0.8252], ["Al", 0.479, 0.5269, 0.5936], ["O", 0.8656, 0.3386, 0.804], ["O", 0.9896, 0.1638, 0.7867], ["O", 0.5834, 0.422, 0.5744], ["O", 0.2962, 0.9248, 0.298], ["O", 0.6052, 0.6729, 0.147], ["O", 0.2094, 0.7032, 0.4167], ["O", 0.1971, 0.1446, 0.2398], ["O", 0.1033, 0.3006, 0.9241], ["Al", 0.3282, 0.3867, 0.4645], ["Al", 0.0857, 0.8075, 0.683], ["O", 0.3641, 0.0592, 0.4918], ["O", 0.5514, 0.6611, 0.6283], ["O", 0.1723, 0.6832, 0.7236], ["O", 0.7172, 0.7668, 0.5139], ["O", 0.0939, 0.3647, 0.1665], ["Al", 0.8005, 0.7132, 0.8892], ["Ta", 0.5211, 0.9947, 0.7117], ["O", 0.967, 0.7372, 0.8893], ["Al", 0.2027, 0.65, 0.1491], ["Al", 0.8433, 0.4704, 0.3739], ["O", 0.6564, 0.3382, 0.971], ["Al", 0.0748, 0.0888, 0.3234], ["O", 0.7753, 0.7949, 0.2862], ["Al", 0.1393, 0.4378, 0.9901], ["Al", 0.4701, 0.2996, 0.2491], ["O", 0.3833, 0.9192, 0.7263], ["O", 0.3386, 0.3448, 0.1777], ["Al", 0.4417, 0.1907, 0.5162], ["O", 0.4307, 0.2954, 0.3947], ["Ta", 0.0758, 0.6151, 0.4514], ["O", 0.4772, 0.5226, 0.0038], ["O", 0.1094, 0.5156, 0.8532], ["O", 0.3556, 0.2992, 0.5875], ["Al", 0.538, 0.6649, 0.0046], ["O", 0.9428, 0.8762, 0.6907], ["Ta", 0.699, 0.824, 0.1538], ["O", 0.4335, 0.3177, 0.8492], ["Al", 0.2385, 0.974, 0.7412], ["O", 0.3761, 0.5311, 0.7094], ["Al", 0.6746, 0.31, 0.5399], ["Al", 0.313, 0.0476, 0.2128], ["O", 0.4375, 0.1293, 0.246], ["O", 0.2411, 0.1313, 0.7517], ["O", 0.4704, 0.1443, 0.6818], ["O", 0.5215, 0.0118, 0.8746], ["Al", 0.5758, 0.0747, 0.2154], ["Al", 0.5849, 0.5833, 0.2776], ["O", 0.0278, 0.7168, 0.5609], ["O", 0.1978, 0.3457, 0.3926], ["O", 0.9772, 0.4467, 0.454], ["O", 0.5524, 0.9193, 0.1776], ["O", 0.0441, 0.2698, 0.61], ["Al", 0.0583, 0.3205, 0.4646], ["Ta", 0.4796, 0.9593, 0.0206], ["O", 0.596, 0.1783, 0.5047], ["O", 0.6337, 0.6882, 0.8908], ["O", 0.752, 0.3388, 0.4039], ["Ta", 0.944, 0.2433, 0.9353], ["O", 0.3395, 0.6276, 0.2277], ["O", 0.7845, 0.2396, 0.6086], ["Al", 0.6426, 0.6281, 0.7504], ["Al", 0.1265, 0.2362, 0.7531], ["Al", 0.77, 0.4236, 0.8938], ["O", 0.5673, 0.9359, 0.5466], ["O", 0.7594, 0.9766, 0.1364], ["O", 0.782, 0.7796, 0.0261], ["O", 0.7716, 0.7142, 0.7327], ["O", 0.6123, 0.2536, 0.2059], ["O", 0.382, 0.5308, 0.4693], ["Al", 0.5472, 0.7729, 0.509], ["Al", 0.7822, 0.696, 0.3976], ["O", 0.6405, 0.4815, 0.8084], ["Al", 0.6656, 0.0415, 0.4802], ["Ta", 0.2155, 0.5291, 0.7147], ["O", 0.9761, 0.009, 0.2452], ["O", 0.8735, 0.3634, 0.014], ["O", 0.2476, 0.5196, 0.0621], ["Ta", 0.7941, 0.8678, 0.6393], ["O", 0.5252, 0.6844, 0.3766], ["O", 0.1891, 0.9026, 0.6126], ["O", 0.8144, 0.1386, 0.9778], ["O", 0.9137, 0.6276, 0.388], ["O", 0.0252, 0.5356, 0.0451], ["O", 0.5075, 0.4613, 0.2321], ["O", 0.5869, 0.0982, 0.0623], ["O", 0.8394, 0.5613, 0.8983], ["Al", 0.5336, 0.4104, 0.902], ["Al", 0.989, 0.5905, 0.9107], ["Al", 0.7248, 0.2263, 0.3069], ["Al", 0.209, 0.2975, 0.2428], ["O", 0.1004, 0.5978, 0.2611], ["O", 0.7164, 0.5628, 0.3528], ["O", 0.6855, 0.9386, 0.7386], ["O", 0.161, 0.5086, 0.5605], ["O", 0.1333, 0.0145, 0.4353], ["O", 0.3914, 0.7996, 0.4853], ["O", 0.6772, 0.0777, 0.3317], ["Al", 0.0778, 0.8316, 0.9514], ["Al", 0.9066, 0.2496, 0.6834], ["O", 0.8948, 0.4263, 0.2371], ["O", 0.3361, 0.01, 0.0647], ["Al", 0.3834, 0.4957, 0.1371], ["Ta", 0.2741, 0.9314, 0.4614], ["Al", 0.3543, 0.2576, 0.7385], ["Al", 0.3611, 0.671, 0.3858], ["O", 0.7967, 0.9904, 0.5304], ["Ta", 0.9077, 0.0366, 0.1037], ["O", 0.0033, 0.1794, 0.0871], ["O", 0.4655, 0.8002, 0.999]]}, "structure_after_r2scan": {"lattice_angstrom": [[11.532, 0.007, -0.062], [0.007, 11.215, 0.113], [-0.062, 0.113, 11.759]], "sites_fractional": [["O", 0.9969, 0.9486, 0.9945], ["Al", 0.0126, 0.5155, 0.1907], ["O", 0.208, 0.3397, 0.744], ["O", 0.1627, 0.7696, 0.0578], ["Al", 0.9418, 0.2949, 0.1762], ["O", 0.9951, 0.2257, 0.3308], ["Al", 0.7091, 0.2035, 0.0467], ["O", 0.8075, 0.2097, 0.1778], ["O", 0.1504, 0.8844, 0.8193], ["Al", 0.474, 0.5254, 0.5953], ["O", 0.8791, 0.341, 0.8093], ["O", 0.0028, 0.1667, 0.783], ["O", 0.5791, 0.4207, 0.5709], ["O", 0.291, 0.9188, 0.2971], ["O", 0.6029, 0.6718, 0.1503], ["O", 0.2074, 0.7138, 0.4213], ["O", 0.1908, 0.1422, 0.2376], ["O", 0.1178, 0.3031, 0.953], ["Al", 0.3157, 0.3871, 0.4677], ["Al", 0.0831, 0.807, 0.6795], ["O", 0.3604, 0.056, 0.4919], ["O", 0.5499, 0.6603, 0.6337], ["O", 0.162, 0.6763, 0.7204], ["O", 0.7225, 0.7635, 0.519], ["O", 0.0897, 0.3747, 0.1675], ["Al", 0.8006, 0.7155, 0.895], ["Ta", 0.5286, 0.9935, 0.7172], ["O", 0.9678, 0.7411, 0.8892], ["Al", 0.2077, 0.6626, 0.1544], ["Al", 0.8421, 0.4708, 0.3692], ["O", 0.6642, 0.3342, 0.9715], ["Al", 0.0668, 0.0833, 0.3151], ["O", 0.7654, 0.806, 0.2916], ["Al", 0.1421, 0.4465, 0.0071], ["Al", 0.4628, 0.2996, 0.2598], ["O", 0.3967, 0.9033, 0.7272], ["O", 0.3334, 0.3478, 0.1839], ["Al", 0.4392, 0.1897, 0.5194], ["O", 0.4181, 0.2946, 0.4002], ["Ta", 0.0741, 0.6193, 0.4508], ["O", 0.4802, 0.5176, 0.0077], ["O", 0.113, 0.5131, 0.8623], ["O", 0.3479, 0.2979, 0.5902], ["Al", 0.5414, 0.6634, 0.0072], ["O", 0.9453, 0.8824, 0.6904], ["Ta", 0.6973, 0.8255, 0.1543], ["O", 0.4335, 0.3142, 0.8488], ["Al", 0.2526, 0.9571, 0.7352], ["O", 0.3692, 0.5252, 0.7079], ["Al", 0.6737, 0.3102, 0.5363], ["Al", 0.3076, 0.0447, 0.2107], ["O", 0.4303, 0.1272, 0.247], ["O", 0.2498, 0.1171, 0.7368], ["O", 0.4735, 0.1449, 0.6791], ["O", 0.5206, 0.0195, 0.8751], ["Al", 0.5723, 0.0842, 0.2171], ["Al", 0.5831, 0.5867, 0.2834], ["O", 0.0208, 0.7193, 0.5577], ["O", 0.1884, 0.3434, 0.3906], ["O", 0.9741, 0.4468, 0.4495], ["O", 0.5522, 0.9235, 0.1755], ["O", 0.0352, 0.2535, 0.5914], ["Al", 0.0464, 0.3116, 0.4496], ["Ta", 0.4785, 0.968, 0.0222], ["O", 0.5942, 0.1771, 0.5005], ["O", 0.6345, 0.6886, 0.8933], ["O", 0.7571, 0.3338, 0.404], ["Ta", 0.969, 0.2427, 0.9333], ["O", 0.3416, 0.636, 0.2348], ["O", 0.7784, 0.2494, 0.6218], ["Al", 0.6424, 0.6284, 0.7548], ["Al", 0.1303, 0.2115, 0.7094], ["Al", 0.7754, 0.4192, 0.895], ["O", 0.5713, 0.9324, 0.5516], ["O", 0.759, 0.979, 0.1233], ["O", 0.7854, 0.7706, 0.0348], ["O", 0.7715, 0.7163, 0.7387], ["O", 0.6026, 0.2523, 0.2239], ["O", 0.3764, 0.5327, 0.4726], ["Al", 0.5475, 0.7725, 0.5139], ["Al", 0.7831, 0.7014, 0.3992], ["O", 0.6417, 0.4775, 0.8104], ["Al", 0.6636, 0.0384, 0.4767], ["Ta", 0.2091, 0.5202, 0.7168], ["O", 0.9766, 0.9916, 0.2379], ["O", 0.8889, 0.3588, 0.0172], ["O", 0.2519, 0.5327, 0.0691], ["Ta", 0.7961, 0.8696, 0.6406], ["O", 0.5268, 0.6874, 0.3821], ["O", 0.1922, 0.8967, 0.6099], ["O", 0.8274, 0.1357, 0.9693], ["O", 0.9162, 0.636, 0.3794], ["O", 0.0274, 0.5515, 0.0499], ["O", 0.5042, 0.4636, 0.2404], ["O", 0.5861, 0.1074, 0.0638], ["O", 0.8412, 0.5601, 0.9015], ["Al", 0.5361, 0.4053, 0.9053], ["Al", 0.9905, 0.5903, 0.9116], ["Al", 0.727, 0.2244, 0.3038], ["Al", 0.2022, 0.2989, 0.2432], ["O", 0.1055, 0.6059, 0.2634], ["O", 0.7166, 0.5651, 0.3554], ["O", 0.6928, 0.9452, 0.7418], ["O", 0.158, 0.5064, 0.5615], ["O", 0.1264, 0.0139, 0.4319], ["O", 0.3921, 0.7995, 0.4883], ["O", 0.6798, 0.0704, 0.3301], ["Al", 0.0846, 0.8329, 0.946], ["Al", 0.9063, 0.2521, 0.6867], ["O", 0.8893, 0.4372, 0.2315], ["O", 0.3332, 0.0136, 0.0644], ["Al", 0.3845, 0.4997, 0.1436], ["Ta", 0.2682, 0.9272, 0.4575], ["Al", 0.3542, 0.2541, 0.7392], ["Al", 0.361, 0.6752, 0.3886], ["O", 0.7971, 0.996, 0.5321], ["Ta", 0.9132, 0.029, 0.0963], ["O", 0.0052, 0.1751, 0.0919], ["O", 0.4716, 0.8042, 0.0012]]}, "run_times": ["r²SCAN and HSE06 on the channel's crystal in our DFT code (8 atoms): 8 s on 16 vCPUs (Intel Xeon).", "melt and quench of the insulator on the channel with PET-MAD, 10 runs (288 atoms): 744 to 1,725 s each on 16 vCPUs (AMD EPYC, Intel Xeon).", "r²SCAN relaxation of the stack in our DFT code, 10 runs (384 atoms): 143 to 605 s each on 16 vCPUs (AMD EPYC, Intel Xeon).", "melt, quench and vibrations of the glass with PET-MAD, on its energy's gradient, 6 runs (119 atoms): 4,141 to 4,448 s each on 4 vCPUs (AMD EPYC).", "r²SCAN relaxation of the glass in our DFT code, 6 runs (119 atoms): 109 to 292 s each on 16 vCPUs (AMD EPYC).", "levels of the glass in our DFT code, once with HSE06 and twice with dielectric-dependent PBE0, 6 runs (119 atoms): 168 to 453 s each on 16 vCPUs (AMD EPYC, Intel Xeon)."]}